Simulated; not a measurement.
{"formula": "YScAs2", "space_group": "P4/mmm", "property": "Bader charges", "method": {"name": "r²SCAN, with Bader's analysis of the density", "program": "our DFT code", "known_error": "In our tests on over 100 crystals, our DFT code's and VASP's mean charges of an element differed by 0.01 e in the median, and by about 0.3 e at most, in perchlorates, where our DFT code's match a calculation with all the electrons."}, "notes": ["A Bader charge is not an oxidation state: in a salt it's usually smaller, and in an alloy it also counts how the atoms share the space.", "Our own script averages the atoms' charges, and gives any maximum of the density on a bond between two like atoms of a non-metal or metalloid to those atoms.", "Electrons between the atoms, as in an electride, count as an atom's unless the density has a maximum there."], "values": {"mean_charges_e": {"Y": 1.8, "Sc": 1.71, "As": -1.75}, "mean_basin_volumes_Å3": {"Y": 14.8, "Sc": 11.9, "As": 32.2}}, "structure": {"cell": {"a": 4.009, "c": 5.663}, "sites": [["Y", "1a", 0, 0, 0], ["Sc", "1d", 0.5, 0.5, 0.5], ["As", "1b", 0, 0, 0.5], ["As", "1c", 0.5, 0.5, 0]], "relaxed_in": "r²SCAN", "starting_structure": "a calculated one from the Alexandria database"}, "ground_state": {"method": "r²SCAN", "program": "our DFT code", "energy_above_hull_meV_per_atom": 48, "magnetic_order": "none"}, "run_times": {"this_property": ["Our DFT code, r²SCAN single point with Bader charges (4 atoms, 2,304 k-points): 35 s on 4 vCPUs (Intel Xeon)."]}}